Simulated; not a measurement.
{"formula": "Mg2Zn3Ga", "space_group": "Cm", "property": "electric field gradients and quadrupole couplings", "method": {"name": "r²SCAN", "program": "dft", "known_error": "In our tests on 74 crystals, 83 quadrupole couplings of various elements lay typically 10% from the measured ones, and within 25% four times in five, though small ones can be far off."}, "notes": ["The gradients are for atoms at rest. Vzz is the tensor's principal value of largest size. A coupling is the size of eQVzz/h, for the isotope's tabulated quadrupole moment Q (Stone, IAEA, INDC(NDS)-0833, 2021). A site's number counts its element's sites in the structure's order."], "structure": {"cell": {"a": 9.911, "b": 4.246, "c": 6.499, "beta": 131.28}, "sites": [["Mg", "2a", 0, 0, 0], ["Mg", "2a", 0.0879, 0, 0.59], ["Zn", "2a", 0.3794, 0, 0.1735], ["Zn", "2a", 0.3822, 0, 0.5882], ["Zn", "2a", 0.7085, 0, 0.003], ["Ga", "2a", 0.7077, 0, 0.4134]], "relaxed_in": "r²SCAN", "starting_structure": "a calculated one from the Alexandria database"}, "values": {"sites": {"Mg1": {"Vzz_1e21_V_per_m2": -0.19, "asymmetry": 0.22, "isotope": "25Mg", "quadrupole_coupling_size_MHz": 0.922, "highest_NQR_line_MHz": 0.274}, "Mg2": {"Vzz_1e21_V_per_m2": -0.25, "asymmetry": 0.78, "isotope": "25Mg", "quadrupole_coupling_size_MHz": 1.19, "highest_NQR_line_MHz": 0.327}, "Zn1": {"Vzz_1e21_V_per_m2": 3.84, "asymmetry": 0.07, "isotope": "67Zn", "quadrupole_coupling_size_MHz": 11.3, "highest_NQR_line_MHz": 3.39}, "Zn2": {"Vzz_1e21_V_per_m2": 4.04, "asymmetry": 0.1, "isotope": "67Zn", "quadrupole_coupling_size_MHz": 11.9, "highest_NQR_line_MHz": 3.57}, "Zn3": {"Vzz_1e21_V_per_m2": 3.03, "asymmetry": 0.34, "isotope": "67Zn", "quadrupole_coupling_size_MHz": 8.95, "highest_NQR_line_MHz": 2.63}, "Ga": {"Vzz_1e21_V_per_m2": 5.22, "asymmetry": 0.32, "Vzz_axis": "at 83° to its shortest bond (to Zn)", "isotope": "69Ga", "quadrupole_coupling_size_MHz": 21.6, "highest_NQR_line_MHz": 11.0}}}, "ground_state": {"method": "r²SCAN", "program": "dft", "energy_above_hull_meV_per_atom": 45, "magnetic_order": "none"}, "notes_on_the_results": {"notes": ["By Löwdin's projections, Ga's p orbital along the axis of Vzz holds 1.19 electrons, and the two across it 1.27 each on average. These counts move charge from anions to cations, so they compare only between sites with like neighbours, and to about 0.03 electron. In our tests an imbalance of under 0.2 electron followed the gradient poorly.", "At Mg1, Mg2, Zn1, Zn2 and Zn3, a coarser mesh of k-points may change the gradient by up to a quarter, or by 0.04 × 10²¹ V/m² where it is small."]}, "run_times": {"this_property": ["r²SCAN single point with electric field gradients, 2 runs (6 atoms): 25 s (1,792 k-points) and 52 s (4,400 k-points) on 16 vCPUs (AMD EPYC).", "r²SCAN single point (6 atoms, 900 k-points): 38 s on 4 vCPUs (AMD EPYC).", "Together these used 23 vCPU-minutes."]}}